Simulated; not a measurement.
{"material": "Hf₂Ga on SiGe(001)", "family": "metallic compounds on silicon and germanium", "design": {"semiconductor": "SiGe", "face": "(001)", "contact": "Hf2Ga"}, "name": "Hf₂Ga on SiGe(001)", "semiconductor": "SiGe", "semiconductor_face": "(001)", "contact": "Hf2Ga", "contact_structure": "relaxed from COD 1524524", "contact_space_group": "I4/mcm", "spin": "none, so any magnetic order is left out", "terminating_element": null, "segregated_element": null, "method": "Periodic cells of alternating semiconductor and contact, each with two interfaces and its own orientation of the contact, which takes the strain. The learned potential PET-MAD chose each cell's endings and arrangement. Our DFT code then relaxed all but the semiconductor's middle in r²SCAN (PAW, 480 eV). A barrier joins r²SCAN's Fermi level to the bulk's HSE06 band edges through the electrostatic potential in that middle, with spin–orbit coupling in the valence edge. It and the interface energy are means of the cell's two interfaces. The interface energy is against the bulk semiconductor and the strained contact, whose strain energy is the learned potential's, at the chemical potentials given, which are in the middle of any range that is left free, and against the pure element for any added atoms. That with no reservoir has each cell at the potentials that favour it least, of those that the two crystals allow. A relaxation has settled once its forces are under 0.12 eV/Å and the next step promises under 0.03 eV, or once they are under 0.35 eV/Å and two steps have gained under 0.03 eV.", "check_against_measurements": {"summary": "This method failed its comparison with measurements on such contacts. Against published barriers of 12 compound contacts on Si and Ge, half of them sputtered nitrides and most with one reading, it was 0.30 eV off (root mean square). The difference between two contacts was 0.36 eV off, which is worse than the 0.26 eV of predicting none, and had the right sign in only 7 of 18 pairs that differ by 0.2 eV or more. Three of the nitrides, including the worst miss, had an amorphous layer at the interface, which the calculation lacks, but it fails without them too. SiGe and interface energies are unchecked. So these values are this method's, and aren't known to be a real contact's.", "properties": {}}, "notes": ["every interface is clean and at 0 K; the search lets the outer 3 to 4 Å of each crystal mix, which for a reactive metal can take up most or all of the contact, as that may be only 11 Å thick", "the search is short and can miss the lowest arrangement, and the barriers have no image lowering or band bending", "the k-mesh is shifted to leave out the zone's centre, so states at a band's very edge aren't sampled; a negative barrier means that the Fermi level lies in the band, and its size is rough", "VASP supplied the band edges' small steps from the k-mesh to the true extrema, and the spin–orbit shift", "SiGe is an ordered crystal, which stands for the alloy with equal parts"], "caution": "Some of these results are doubtful; see the notes after them.", "electron_barrier_eV": 0.54, "hole_barrier_eV": 0.49, "hse06_band_gap_eV": 1.03, "interface_energy_J_per_m2": 0.2, "interface_energy_with_no_reservoir_J_per_m2": 0.51, "values_are": "means over the cells", "cells_without_a_result": 0, "barrier_standard_error_eV": 0.1, "barrier_standard_error_is": "from the difference between a cell's two interfaces", "chemical_potentials_against_the_elements_eV": {"Si": 0.01, "Ge": 0.01, "Hf": -0.35, "Ga": -0.71}, "cells": [{"contact_face": "(110)", "contact_strains_percent": [3.4, -0.4], "area_angstrom2": 76.9, "formula": "Ga18Ge40Hf42Si41", "electron_barrier_eV": 0.45, "hole_barrier_eV": 0.58, "interface_energy_J_per_m2": 0.15, "rough_electron_barriers_at_the_semiconductors_upper_and_lower_faces_from_the_field_in_its_middle_eV": [0.3, 0.61], "depth_of_the_deepest_atom_whose_bonding_differs_from_the_bulks_angstrom": 4.1, "k_mesh": [6, 2, 1], "largest_force_eV_per_angstrom": 0.052, "relaxation_settled": true, "thickest_mixed_layer_angstrom": 2.7, "contact_atoms": 60, "contact_atoms_over_3.6_angstrom_from_the_semiconductors": 31, "structure_from_the_learned_potential": {"lattice_angstrom": [[3.921, 3.921, 0.0], [-11.762, 7.841, 0.0], [2.484, 1.209, 37.424]], "species": ["Hf", "Hf", "Hf", "Ga", "Ga", "Ga", "Ga", "Ga", "Ga", "Hf", "Hf", "Hf", "Ge", "Ge", "Hf", "Hf", "Hf", "Hf", "Ge", "Hf", "Ge", "Ge", "Hf", "Hf", "Si", "Si", "Si", "Si", "Si", "Ge", "Ge", "Ge", "Ge", "Ge", "Si", "Si", "Si", "Si", "Si", "Ge", "Ge", "Ge", "Ge", "Ge", "Si", "Si", "Si", "Si", "Si", "Ge", "Ge", "Ge", "Ge", "Ge", "Si", "Si", "Si", "Si", "Si", "Ge", "Ge", "Ge", "Ge", "Ge", "Si", "Si", "Si", "Si", "Si", "Ge", "Ge", "Ge", "Ge", "Ge", "Si", "Si", "Si", "Si", "Si", "Ge", "Ge", "Ge", "Ge", "Ge", "Si", "Si", "Si", "Si", "Si", "Ge", "Ge", "Ge", "Ge", "Ge", "Hf", "Si", "Si", "Si", "Si", "Hf", "Hf", "Hf", "Hf", "Si", "Si", "Hf", "Hf", "Hf", "Ga", "Ga", "Ga", "Ga", "Ga", "Ga", "Hf", "Hf", "Hf", "Hf", "Hf", "Hf", "Hf", "Hf", "Hf", "Hf", "Hf", "Hf", "Ga", "Ga", "Ga", "Ga", "Ga", "Ga", "Hf", "Hf", "Hf", "Hf", "Hf", "Hf", "Hf", "Hf", "Hf"], "cartesian_positions_angstrom": [[-3.099, 7.295, -15.222], [-8.517, 8.542, -15.13], [-1.91, 2.019, -15.002], [-6.615, 10.469, -14.458], [-5.05, 5.373, -14.395], [-7.591, 6.068, -14.245], [2.664, 3.284, -14.036], [-2.568, 4.678, -14.032], [0.056, 3.972, -13.936], [-5.576, 8.072, -13.606], [-0.54, 6.631, -13.254], [0.644, 1.324, -13.232], [-2.659, 8.16, -12.61], [-9.195, 7.411, -12.574], [-7.663, 9.68, -11.859], [-4.158, 5.973, -11.779], [2.004, 3.973, -11.419], [-1.956, 3.929, -11.421], [-5.914, 7.841, -10.961], [-7.838, 5.863, -10.936], [0.17, 5.674, -10.7], [-0.126, 2.226, -10.675], [-1.59, 7.487, -10.229], [-10.182, 8.201, -10.21], [-8.521, 10.264, -9.389], [-3.211, 5.439, -9.352], [-6.096, 9.659, -9.144], [-1.947, 1.977, -9.092], [-5.663, 6.006, -9.114], [2.113, 3.905, -7.715], [-2.105, 3.943, -7.69], [-5.885, 7.845, -7.562], [-1.994, 7.727, -7.624], [-9.763, 7.962, -7.62], [0.071, 0.023, -6.216], [-3.909, 7.86, -6.234], [-7.855, 7.825, -6.229], [0.008, 3.923, -6.376], [-3.991, 3.898, -6.209], [0.0, 1.96, -4.852], [-7.841, 5.881, -4.852], [-7.841, 9.802, -4.852], [0.0, 5.881, -4.852], [-3.921, 5.881, -4.852], [-5.881, 9.802, -3.465], [-1.96, 5.881, -3.465], [-5.881, 5.881, -3.465], [1.96, 1.96, -3.465], [-1.96, 1.96, -3.465], [-9.802, 7.841, -2.079], [-5.881, 3.921, -2.079], [-5.881, 7.841, -2.079], [1.96, 3.921, -2.079], [-1.96, 3.921, -2.079], [-3.921, 7.841, -0.693], [0.0, 3.921, -0.693], [-3.921, 3.921, -0.693], [-7.841, 7.841, -0.693], [0.0, 0.0, -0.693], [-7.841, 5.881, 0.693], [0.0, 5.881, 0.693], [-3.921, 5.881, 0.693], [-7.841, 9.802, 0.693], [0.0, 1.96, 0.693], [-1.96, 5.881, 2.079], [1.96, 1.96, 2.079], [-1.96, 1.96, 2.079], [-5.881, 5.881, 2.079], [-5.881, 9.802, 2.079], [-5.881, 3.921, 3.465], [1.96, 3.921, 3.465], [-1.96, 3.921, 3.465], [-5.881, 7.841, 3.465], [-9.802, 7.841, 3.465], [0.0, 3.921, 4.852], [-7.841, 7.841, 4.852], [0.0, 0.0, 4.852], [-3.921, 3.921, 4.852], [-3.921, 7.841, 4.852], [-0.024, 5.894, 6.252], [-7.863, 9.793, 6.232], [-0.026, 1.968, 6.199], [-3.894, 5.856, 6.28], [-7.82, 5.886, 6.241], [1.914, 1.965, 7.563], [-5.887, 9.802, 7.619], [-1.962, 1.995, 7.604], [-1.946, 5.94, 7.718], [-5.856, 5.776, 7.714], [-9.753, 7.892, 8.994], [-5.574, 7.834, 8.962], [-1.864, 3.912, 9.042], [2.02, 3.933, 8.921], [-2.066, 7.718, 9.365], [-7.738, 6.122, 9.649], [0.22, 3.722, 10.479], [-7.806, 11.104, 10.191], [-3.855, 4.173, 10.511], [-6.792, 8.078, 11.141], [-2.185, 2.154, 11.451], [-1.476, 5.615, 11.415], [-4.147, 7.352, 11.33], [-9.22, 9.035, 11.482], [-6.872, 5.784, 12.156], [3.38, 3.745, 12.345], [-5.91, 9.898, 12.843], [0.615, 3.281, 13.061], [-4.529, 4.581, 13.069], [-2.643, 6.569, 13.736], [-7.905, 7.862, 13.784], [0.019, 5.894, 13.808], [-5.3, 7.237, 13.893], [-1.368, 1.385, 14.002], [-10.492, 8.497, 13.958], [-1.96, 3.971, 14.714], [-8.545, 10.439, 14.801], [-7.26, 5.236, 14.771], [-1.088, 7.118, 16.152], [0.178, 1.846, 16.264], [-6.417, 8.384, 16.17], [1.004, 4.645, 16.226], [-9.414, 7.255, 16.222], [-4.13, 5.989, 16.152], [-1.972, 3.918, 17.666], [-8.574, 10.435, 17.717], [-7.221, 5.236, 17.68], [-0.006, 5.881, 18.542], [-10.544, 8.466, 18.564], [-5.242, 7.196, 18.463], [-2.606, 6.532, 18.524], [-1.367, 1.297, 18.606], [-7.903, 7.834, 18.57], [-4.572, 4.578, 19.329], [0.594, 3.256, 19.47], [-5.945, 9.787, 19.387], [-3.719, 7.788, 20.812], [-2.404, 2.497, 20.997], [-9.09, 9.07, 20.872], [-1.502, 5.284, 20.87], [3.589, 3.995, 20.984], [-6.685, 6.648, 20.819]]}, "structure_relaxed_in_r2scan": {"lattice_angstrom": [[3.921, 3.921, 0.0], [-11.762, 7.841, 0.0], [2.553, 1.266, 37.365]], "species": ["Hf", "Hf", "Hf", "Ga", "Ga", "Ga", "Ga", "Ga", "Ga", "Hf", "Hf", "Hf", "Ge", "Ge", "Hf", "Hf", "Hf", "Hf", "Ge", "Hf", "Ge", "Ge", "Hf", "Hf", "Si", "Si", "Si", "Si", "Si", "Ge", "Ge", "Ge", "Ge", "Ge", "Si", "Si", "Si", "Si", "Si", "Ge", "Ge", "Ge", "Ge", "Ge", "Si", "Si", "Si", "Si", "Si", "Ge", "Ge", "Ge", "Ge", "Ge", "Si", "Si", "Si", "Si", "Si", "Ge", "Ge", "Ge", "Ge", "Ge", "Si", "Si", "Si", "Si", "Si", "Ge", "Ge", "Ge", "Ge", "Ge", "Si", "Si", "Si", "Si", "Si", "Ge", "Ge", "Ge", "Ge", "Ge", "Si", "Si", "Si", "Si", "Si", "Ge", "Ge", "Ge", "Ge", "Ge", "Hf", "Si", "Si", "Si", "Si", "Hf", "Hf", "Hf", "Hf", "Si", "Si", "Hf", "Hf", "Hf", "Ga", "Ga", "Ga", "Ga", "Ga", "Ga", "Hf", "Hf", "Hf", "Hf", "Hf", "Hf", "Hf", "Hf", "Hf", "Hf", "Hf", "Hf", "Ga", "Ga", "Ga", "Ga", "Ga", "Ga", "Hf", "Hf", "Hf", "Hf", "Hf", "Hf", "Hf", "Hf", "Hf"], "cartesian_positions_angstrom": [[-3.182, 7.2, -15.161], [-8.501, 8.56, -15.128], [-1.937, 1.994, -14.943], [-6.577, 10.46, -14.393], [-5.121, 5.297, -14.394], [-7.778, 5.934, -14.283], [2.668, 3.291, -14.007], [-2.61, 4.624, -14.016], [0.027, 3.957, -13.894], [-5.804, 7.9, -13.609], [-0.61, 6.595, -13.22], [0.667, 1.318, -13.217], [-2.712, 8.189, -12.581], [-9.034, 7.522, -12.563], [-7.609, 9.758, -11.791], [-4.128, 5.961, -11.778], [2.004, 3.996, -11.425], [-1.965, 3.884, -11.439], [-5.876, 7.854, -10.917], [-7.831, 5.888, -10.878], [0.135, 5.643, -10.674], [-0.103, 2.234, -10.663], [-1.56, 7.494, -10.248], [-10.171, 8.221, -10.232], [-8.563, 10.225, -9.333], [-3.157, 5.498, -9.326], [-6.104, 9.709, -9.099], [-1.95, 1.98, -9.096], [-5.631, 5.996, -9.101], [2.125, 3.918, -7.726], [-2.115, 3.947, -7.715], [-5.878, 7.849, -7.56], [-1.987, 7.73, -7.624], [-9.772, 7.966, -7.611], [0.06, 0.03, -6.206], [-3.904, 7.865, -6.23], [-7.852, 7.82, -6.228], [0.004, 3.923, -6.367], [-3.98, 3.891, -6.209], [0.0, 1.96, -4.852], [-7.841, 5.881, -4.852], [-7.841, 9.802, -4.852], [0.0, 5.881, -4.852], [-3.921, 5.881, -4.852], [-5.881, 9.802, -3.465], [-1.96, 5.881, -3.465], [-5.881, 5.881, -3.465], [1.96, 1.96, -3.465], [-1.96, 1.96, -3.465], [-9.802, 7.841, -2.079], [-5.881, 3.921, -2.079], [-5.881, 7.841, -2.079], [1.96, 3.921, -2.079], [-1.96, 3.921, -2.079], [-3.921, 7.841, -0.693], [0.0, 3.921, -0.693], [-3.921, 3.921, -0.693], [-7.841, 7.841, -0.693], [0.0, 0.0, -0.693], [-7.841, 5.881, 0.693], [0.0, 5.881, 0.693], [-3.921, 5.881, 0.693], [-7.841, 9.802, 0.693], [0.0, 1.96, 0.693], [-1.96, 5.881, 2.079], [1.96, 1.96, 2.079], [-1.96, 1.96, 2.079], [-5.881, 5.881, 2.079], [-5.881, 9.802, 2.079], [-5.881, 3.921, 3.465], [1.96, 3.921, 3.465], [-1.96, 3.921, 3.465], [-5.881, 7.841, 3.465], [-9.802, 7.841, 3.465], [0.0, 3.921, 4.852], [-7.841, 7.841, 4.852], [0.0, 0.0, 4.852], [-3.921, 3.921, 4.852], [-3.921, 7.841, 4.852], [-0.033, 5.9, 6.239], [-7.873, 9.794, 6.23], [-0.033, 1.963, 6.186], [-3.885, 5.85, 6.282], [-7.827, 5.89, 6.253], [1.894, 1.936, 7.553], [-5.905, 9.825, 7.617], [-1.973, 1.99, 7.575], [-1.933, 5.927, 7.719], [-5.839, 5.768, 7.692], [-9.811, 7.887, 9.045], [-5.563, 7.856, 8.978], [-1.827, 3.892, 9.051], [1.939, 3.925, 8.873], [-2.049, 7.715, 9.361], [-7.706, 6.181, 9.657], [0.294, 3.699, 10.569], [-7.909, 11.124, 10.141], [-3.849, 4.091, 10.502], [-6.756, 8.16, 11.134], [-2.115, 2.238, 11.495], [-1.488, 5.553, 11.432], [-4.088, 7.509, 11.338], [-9.186, 9.079, 11.499], [-6.905, 5.923, 12.182], [3.406, 3.784, 12.337], [-5.888, 9.869, 12.967], [0.663, 3.303, 13.127], [-4.54, 4.597, 13.045], [-2.647, 6.576, 13.724], [-7.888, 7.873, 13.828], [0.038, 5.92, 13.796], [-5.273, 7.227, 13.907], [-1.34, 1.408, 14.03], [-10.469, 8.517, 13.962], [-1.954, 3.993, 14.684], [-8.532, 10.464, 14.808], [-7.248, 5.237, 14.766], [-1.106, 7.098, 16.145], [0.196, 1.859, 16.271], [-6.404, 8.398, 16.163], [1.06, 4.652, 16.226], [-9.396, 7.247, 16.226], [-4.123, 5.962, 16.141], [-1.97, 3.914, 17.64], [-8.526, 10.462, 17.706], [-7.219, 5.226, 17.664], [-0.003, 5.882, 18.522], [-10.5, 8.49, 18.567], [-5.252, 7.184, 18.439], [-2.618, 6.521, 18.508], [-1.342, 1.312, 18.61], [-7.889, 7.848, 18.55], [-4.586, 4.574, 19.325], [0.622, 3.269, 19.467], [-5.917, 9.79, 19.365], [-3.753, 7.774, 20.774], [-2.418, 2.495, 20.97], [-9.025, 9.113, 20.868], [-1.491, 5.266, 20.842], [3.659, 4.045, 20.975], [-6.718, 6.609, 20.785]]}}, {"contact_face": "(110)", "contact_strains_percent": [5.2, -2.2], "area_angstrom2": 76.9, "formula": "Ga18Ge38Hf47Si40", "electron_barrier_eV": 0.53, "hole_barrier_eV": 0.5, "interface_energy_J_per_m2": 0.13, "rough_electron_barriers_at_the_semiconductors_upper_and_lower_faces_from_the_field_in_its_middle_eV": [0.29, 0.78], "depth_of_the_deepest_atom_whose_bonding_differs_from_the_bulks_angstrom": 4.2, "k_mesh": [6, 2, 1], "largest_force_eV_per_angstrom": 0.046, "relaxation_settled": true, "thickest_mixed_layer_angstrom": 3.1, "contact_atoms": 65, "contact_atoms_over_3.6_angstrom_from_the_semiconductors": 40, "structure_from_the_learned_potential": {"lattice_angstrom": [[3.921, 3.921, 0.0], [-11.762, 7.841, 0.0], [-0.661, -1.428, 37.597]], "species": ["Hf", "Hf", "Hf", "Hf", "Hf", "Hf", "Hf", "Hf", "Hf", "Ge", "Si", "Ge", "Hf", "Si", "Si", "Hf", "Si", "Ge", "Si", "Hf", "Hf", "Ge", "Ge", "Ge", "Ge", "Ge", "Si", "Si", "Si", "Si", "Si", "Ge", "Ge", "Ge", "Ge", "Ge", "Si", "Si", "Si", "Si", "Si", "Ge", "Ge", "Ge", "Ge", "Ge", "Si", "Si", "Si", "Si", "Si", "Ge", "Ge", "Ge", "Ge", "Ge", "Si", "Si", "Si", "Si", "Si", "Ge", "Ge", "Ge", "Ge", "Ge", "Si", "Si", "Si", "Si", "Si", "Ge", "Ge", "Ge", "Ge", "Ge", "Si", "Si", "Si", "Si", "Si", "Ge", "Ge", "Ge", "Ge", "Hf", "Hf", "Si", "Ge", "Si", "Si", "Si", "Hf", "Hf", "Hf", "Hf", "Hf", "Si", "Hf", "Hf", "Hf", "Ga", "Ga", "Ga", "Ga", "Ga", "Ga", "Hf", "Hf", "Hf", "Hf", "Hf", "Hf", "Hf", "Hf", "Hf", "Hf", "Hf", "Hf", "Ga", "Ga", "Ga", "Ga", "Ga", "Ga", "Hf", "Hf", "Hf", "Hf", "Hf", "Hf", "Hf", "Hf", "Hf", "Hf", "Hf", "Hf", "Ga", "Ga", "Ga", "Ga", "Ga", "Ga"], "cartesian_positions_angstrom": [[-5.568, 9.481, -13.645], [-4.305, 4.222, -13.218], [0.914, 2.958, -13.021], [-7.758, 11.613, -12.242], [-1.438, 5.311, -11.994], [-6.389, 6.639, -11.742], [-2.165, 2.06, -11.774], [-3.36, 7.507, -11.771], [-8.807, 8.665, -11.549], [-6.121, 9.502, -11.106], [2.111, 3.46, -10.577], [0.335, 1.764, -10.472], [-4.247, 3.838, -10.213], [-4.629, 6.504, -9.58], [-2.332, 5.943, -9.424], [-0.21, 4.231, -9.53], [-8.306, 6.844, -9.641], [-6.714, 5.119, -9.368], [-2.199, 2.231, -9.037], [-7.207, 11.142, -9.207], [-5.988, 8.419, -8.487], [-8.891, 9.016, -8.608], [1.992, 4.025, -7.805], [-2.029, 4.085, -7.535], [-2.089, 7.593, -7.526], [-5.752, 11.024, -7.02], [-0.058, 0.002, -6.232], [-4.207, 7.847, -6.343], [-7.518, 7.858, -6.25], [0.065, 3.927, -6.275], [-3.985, 3.937, -6.222], [0.0, 1.96, -4.852], [-7.841, 5.881, -4.852], [-7.841, 9.802, -4.852], [0.0, 5.881, -4.852], [-3.921, 5.881, -4.852], [-5.881, 9.802, -3.465], [-1.96, 5.881, -3.465], [-5.881, 5.881, -3.465], [1.96, 1.96, -3.465], [-1.96, 1.96, -3.465], [-9.802, 7.841, -2.079], [-5.881, 3.921, -2.079], [-5.881, 7.841, -2.079], [1.96, 3.921, -2.079], [-1.96, 3.921, -2.079], [-3.921, 7.841, -0.693], [0.0, 3.921, -0.693], [-3.921, 3.921, -0.693], [-7.841, 7.841, -0.693], [0.0, 0.0, -0.693], [-7.841, 5.881, 0.693], [0.0, 5.881, 0.693], [-3.921, 5.881, 0.693], [-7.841, 9.802, 0.693], [0.0, 1.96, 0.693], [-1.96, 5.881, 2.079], [1.96, 1.96, 2.079], [-1.96, 1.96, 2.079], [-5.881, 5.881, 2.079], [-5.881, 9.802, 2.079], [-5.881, 3.921, 3.465], [1.96, 3.921, 3.465], [-1.96, 3.921, 3.465], [-5.881, 7.841, 3.465], [-9.802, 7.841, 3.465], [0.0, 3.921, 4.852], [-7.841, 7.841, 4.852], [0.0, 0.0, 4.852], [-3.921, 3.921, 4.852], [-3.921, 7.841, 4.852], [0.044, 5.888, 6.247], [-7.857, 9.784, 6.199], [-0.09, 1.966, 6.249], [-3.924, 5.899, 6.246], [-7.763, 5.865, 6.271], [-5.874, 9.703, 7.583], [1.878, 2.006, 7.558], [-1.946, 6.014, 7.608], [-5.808, 5.92, 7.75], [-1.951, 1.977, 7.784], [-9.946, 7.766, 8.842], [-1.853, 4.1, 9.033], [-5.676, 3.973, 9.145], [-5.884, 7.895, 9.185], [-8.19, 9.995, 9.448], [0.362, 5.728, 9.91], [-1.036, 0.819, 10.13], [1.12, 2.98, 10.164], [-8.147, 7.153, 10.446], [-3.85, 8.721, 10.484], [-3.383, 4.749, 10.862], [-1.08, 3.042, 11.65], [-10.441, 8.383, 11.523], [-5.15, 6.655, 11.719], [-1.954, 7.349, 11.803], [-6.913, 9.044, 11.852], [0.053, 5.763, 12.511], [2.233, 3.622, 12.684], [-8.092, 6.034, 12.964], [-3.016, 4.653, 13.48], [-8.814, 8.79, 13.87], [-6.85, 10.73, 13.932], [-3.609, 7.304, 14.055], [-5.638, 5.256, 14.048], [-0.261, 4.009, 14.201], [-2.152, 2.075, 14.232], [-6.236, 7.966, 14.759], [0.434, 1.474, 14.842], [-0.996, 6.631, 15.046], [-9.197, 7.178, 16.304], [-4.025, 5.737, 16.398], [1.266, 4.438, 16.497], [-8.41, 10.259, 16.312], [-7.198, 5.03, 16.374], [-1.895, 3.749, 16.476], [-6.238, 8.026, 17.743], [-1.004, 6.713, 17.955], [0.325, 1.497, 17.832], [-6.87, 10.63, 18.649], [-5.574, 5.426, 18.733], [-0.332, 4.085, 18.794], [-8.812, 8.7, 18.664], [-3.635, 7.359, 18.72], [-2.287, 2.142, 18.774], [2.302, 3.452, 19.611], [-8.188, 6.065, 19.49], [-2.963, 4.758, 19.653], [-7.26, 9.078, 21.021], [-2.025, 7.764, 21.091], [-0.744, 2.52, 21.109], [-10.432, 8.308, 20.946], [-5.183, 7.025, 21.083], [0.031, 5.683, 21.096], [-8.187, 6.106, 22.404], [-2.988, 4.819, 22.586], [2.229, 3.498, 22.56], [-8.956, 8.631, 23.288], [-3.581, 7.493, 23.477], [-2.325, 2.15, 23.444], [-6.817, 10.76, 23.327], [-5.585, 5.435, 23.469], [-0.36, 4.095, 23.432]]}, "structure_relaxed_in_r2scan": {"lattice_angstrom": [[3.921, 3.921, 0.0], [-11.762, 7.841, 0.0], [-0.654, -1.44, 37.591]], "species": ["Hf", "Hf", "Hf", "Hf", "Hf", "Hf", "Hf", "Hf", "Hf", "Ge", "Si", "Ge", "Hf", "Si", "Si", "Hf", "Si", "Ge", "Si", "Hf", "Hf", "Ge", "Ge", "Ge", "Ge", "Ge", "Si", "Si", "Si", "Si", "Si", "Ge", "Ge", "Ge", "Ge", "Ge", "Si", "Si", "Si", "Si", "Si", "Ge", "Ge", "Ge", "Ge", "Ge", "Si", "Si", "Si", "Si", "Si", "Ge", "Ge", "Ge", "Ge", "Ge", "Si", "Si", "Si", "Si", "Si", "Ge", "Ge", "Ge", "Ge", "Ge", "Si", "Si", "Si", "Si", "Si", "Ge", "Ge", "Ge", "Ge", "Ge", "Si", "Si", "Si", "Si", "Si", "Ge", "Ge", "Ge", "Ge", "Hf", "Hf", "Si", "Ge", "Si", "Si", "Si", "Hf", "Hf", "Hf", "Hf", "Hf", "Si", "Hf", "Hf", "Hf", "Ga", "Ga", "Ga", "Ga", "Ga", "Ga", "Hf", "Hf", "Hf", "Hf", "Hf", "Hf", "Hf", "Hf", "Hf", "Hf", "Hf", "Hf", "Ga", "Ga", "Ga", "Ga", "Ga", "Ga", "Hf", "Hf", "Hf", "Hf", "Hf", "Hf", "Hf", "Hf", "Hf", "Hf", "Hf", "Hf", "Ga", "Ga", "Ga", "Ga", "Ga", "Ga"], "cartesian_positions_angstrom": [[-5.554, 9.477, -13.672], [-4.288, 4.217, -13.221], [0.908, 2.951, -13.026], [-7.796, 11.631, -12.251], [-1.41, 5.301, -11.992], [-6.349, 6.645, -11.821], [-2.186, 2.05, -11.8], [-3.324, 7.484, -11.821], [-8.813, 8.656, -11.638], [-6.133, 9.483, -11.124], [2.098, 3.448, -10.552], [0.302, 1.769, -10.448], [-4.281, 3.856, -10.244], [-4.583, 6.567, -9.593], [-2.319, 5.935, -9.417], [-0.187, 4.256, -9.509], [-8.269, 6.858, -9.749], [-6.65, 5.177, -9.4], [-2.207, 2.258, -9.086], [-7.196, 11.125, -9.223], [-6.041, 8.355, -8.428], [-8.901, 8.964, -8.686], [2.025, 4.062, -7.781], [-2.052, 4.091, -7.54], [-2.091, 7.594, -7.551], [-5.769, 11.017, -7.038], [-0.053, 0.003, -6.212], [-4.201, 7.852, -6.351], [-7.555, 7.842, -6.213], [0.052, 3.928, -6.287], [-4.004, 3.935, -6.217], [0.0, 1.96, -4.852], [-7.841, 5.881, -4.852], [-7.841, 9.802, -4.852], [0.0, 5.881, -4.852], [-3.921, 5.881, -4.852], [-5.881, 9.802, -3.465], [-1.96, 5.881, -3.465], [-5.881, 5.881, -3.465], [1.96, 1.96, -3.465], [-1.96, 1.96, -3.465], [-9.802, 7.841, -2.079], [-5.881, 3.921, -2.079], [-5.881, 7.841, -2.079], [1.96, 3.921, -2.079], [-1.96, 3.921, -2.079], [-3.921, 7.841, -0.693], [0.0, 3.921, -0.693], [-3.921, 3.921, -0.693], [-7.841, 7.841, -0.693], [0.0, 0.0, -0.693], [-7.841, 5.881, 0.693], [0.0, 5.881, 0.693], [-3.921, 5.881, 0.693], [-7.841, 9.802, 0.693], [0.0, 1.96, 0.693], [-1.96, 5.881, 2.079], [1.96, 1.96, 2.079], [-1.96, 1.96, 2.079], [-5.881, 5.881, 2.079], [-5.881, 9.802, 2.079], [-5.881, 3.921, 3.465], [1.96, 3.921, 3.465], [-1.96, 3.921, 3.465], [-5.881, 7.841, 3.465], [-9.802, 7.841, 3.465], [0.0, 3.921, 4.852], [-7.841, 7.841, 4.852], [0.0, 0.0, 4.852], [-3.921, 3.921, 4.852], [-3.921, 7.841, 4.852], [0.001, 5.895, 6.23], [-7.879, 9.787, 6.206], [-0.1, 1.969, 6.262], [-3.961, 5.902, 6.229], [-7.767, 5.865, 6.263], [-5.876, 9.7, 7.566], [1.871, 1.945, 7.563], [-1.989, 5.996, 7.585], [-5.828, 5.914, 7.757], [-2.01, 1.996, 7.728], [-9.962, 7.739, 8.872], [-1.868, 4.096, 9.031], [-5.706, 3.957, 9.155], [-5.898, 7.913, 9.204], [-8.175, 9.961, 9.446], [0.378, 5.676, 9.902], [-1.034, 0.776, 10.229], [1.172, 2.954, 10.212], [-8.165, 7.155, 10.461], [-3.842, 8.722, 10.494], [-3.331, 4.719, 10.878], [-1.051, 3.034, 11.655], [-10.421, 8.374, 11.562], [-5.111, 6.651, 11.707], [-1.905, 7.402, 11.796], [-6.896, 9.025, 11.848], [0.013, 5.731, 12.541], [2.313, 3.524, 12.809], [-8.057, 6.039, 12.955], [-2.968, 4.699, 13.513], [-8.777, 8.735, 13.881], [-6.797, 10.697, 13.943], [-3.584, 7.343, 14.037], [-5.616, 5.268, 14.049], [-0.244, 3.978, 14.204], [-2.137, 2.066, 14.204], [-6.208, 7.971, 14.776], [0.456, 1.441, 14.849], [-0.974, 6.632, 15.029], [-9.171, 7.155, 16.299], [-3.993, 5.767, 16.381], [1.309, 4.431, 16.458], [-8.391, 10.238, 16.296], [-7.167, 5.031, 16.383], [-1.887, 3.729, 16.479], [-6.2, 8.011, 17.724], [-0.972, 6.711, 17.928], [0.345, 1.487, 17.802], [-6.854, 10.614, 18.639], [-5.541, 5.425, 18.719], [-0.308, 4.074, 18.765], [-8.786, 8.69, 18.648], [-3.606, 7.354, 18.709], [-2.262, 2.124, 18.758], [2.315, 3.433, 19.628], [-8.16, 6.064, 19.517], [-2.943, 4.75, 19.651], [-7.24, 9.052, 21.002], [-1.979, 7.748, 21.054], [-0.714, 2.502, 21.091], [-10.402, 8.284, 20.923], [-5.143, 7.01, 21.062], [0.065, 5.649, 21.07], [-8.169, 6.093, 22.413], [-2.927, 4.789, 22.561], [2.247, 3.479, 22.557], [-8.957, 8.619, 23.277], [-3.541, 7.473, 23.43], [-2.303, 2.137, 23.43], [-6.811, 10.745, 23.315], [-5.538, 5.413, 23.416], [-0.345, 4.075, 23.408]]}}, {"contact_face": "(100)", "contact_strains_percent": [3.7, -1.7], "area_angstrom2": 107.6, "formula": "Ga19Ge61Hf49Si65", "electron_barrier_eV": 0.65, "hole_barrier_eV": 0.39, "interface_energy_J_per_m2": 0.33, "rough_electron_barriers_at_the_semiconductors_upper_and_lower_faces_from_the_field_in_its_middle_eV": [0.58, 0.72], "k_mesh": [4, 2, 1], "largest_force_eV_per_angstrom": 0.083, "relaxation_settled": true, "thickest_mixed_layer_angstrom": 0.9, "contact_atoms": 68, "contact_atoms_over_3.6_angstrom_from_the_semiconductors": 42, "structure_from_the_learned_potential": {"lattice_angstrom": [[3.921, 7.841, 0.0], [-11.762, 3.921, 0.0], [-3.466, 2.897, 36.86]], "species": ["Ga", "Ga", "Ga", "Ga", "Ga", "Ga", "Hf", "Hf", "Hf", "Hf", "Hf", "Hf", "Hf", "Hf", "Hf", "Hf", "Hf", "Hf", "Si", "Si", "Si", "Si", "Si", "Si", "Si", "Si", "Si", "Ge", "Ge", "Ge", "Ge", "Ge", "Ge", "Ge", "Si", "Si", "Si", "Si", "Si", "Si", "Si", "Ge", "Ge", "Ge", "Ge", "Ge", "Ge", "Ge", "Si", "Si", "Si", "Si", "Si", "Si", "Si", "Ge", "Ge", "Ge", "Ge", "Ge", "Ge", "Ge", "Si", "Si", "Si", "Si", "Si", "Si", "Si", "Ge", "Ge", "Ge", "Ge", "Ge", "Ge", "Ge", "Si", "Si", "Si", "Si", "Si", "Si", "Si", "Ge", "Ge", "Ge", "Ge", "Ge", "Ge", "Ge", "Si", "Si", "Si", "Si", "Si", "Si", "Si", "Ge", "Ge", "Ge", "Ge", "Ge", "Ge", "Ge", "Si", "Si", "Si", "Si", "Si", "Si", "Si", "Ge", "Ge", "Ge", "Ge", "Ge", "Ge", "Ge", "Si", "Si", "Si", "Si", "Si", "Si", "Si", "Ge", "Ge", "Ge", "Ge", "Ge", "Ge", "Ge", "Si", "Si", "Si", "Si", "Hf", "Ge", "Si", "Ga", "Ge", "Ge", "Si", "Ge", "Si", "Ge", "Hf", "Hf", "Hf", "Hf", "Hf", "Hf", "Hf", "Hf", "Hf", "Hf", "Hf", "Hf", "Ga", "Ga", "Ga", "Ga", "Ga", "Ga", "Hf", "Hf", "Hf", "Hf", "Hf", "Hf", "Hf", "Hf", "Hf", "Hf", "Hf", "Hf", "Ga", "Ga", "Ga", "Ga", "Ga", "Ga", "Hf", "Hf", "Hf", "Hf", "Hf", "Hf", "Hf", "Hf", "Hf", "Hf", "Hf", "Hf"], "cartesian_positions_angstrom": [[-2.791, 5.786, -15.377], [-10.651, 3.856, -15.36], [2.341, 7.098, -15.301], [-5.521, 5.102, -15.304], [-8.071, 4.502, -15.312], [-0.193, 6.422, -15.197], [-4.907, 9.693, -14.569], [-3.656, 3.224, -14.473], [-0.708, 1.858, -14.384], [-7.24, 7.102, -14.404], [-2.001, 8.366, -14.38], [1.569, 4.464, -14.225], [-7.799, 10.204, -13.222], [-4.329, 6.54, -13.214], [-9.645, 5.333, -13.042], [-1.45, 5.132, -12.969], [0.858, 7.91, -12.904], [-6.771, 3.782, -12.837], [-6.017, 8.349, -12.385], [-4.886, 1.954, -12.336], [-2.189, 2.601, -12.267], [-3.52, 8.905, -12.215], [0.27, 3.332, -12.108], [-5.373, 10.712, -12.182], [-8.532, 7.851, -12.007], [-4.0, 4.196, -11.922], [-0.512, 0.584, -11.871], [-7.842, 5.728, -10.718], [-0.014, 6.322, -10.596], [-7.989, 9.892, -10.501], [-3.91, 6.12, -10.49], [0.03, 9.011, -10.241], [-3.752, 10.255, -10.254], [0.1, 2.005, -10.096], [-5.916, 5.907, -9.176], [-1.941, 5.976, -9.116], [-5.917, 9.828, -9.126], [1.852, 5.914, -9.077], [-9.603, 5.794, -8.981], [-1.985, 1.976, -8.942], [-1.87, 9.734, -8.89], [-5.909, 7.842, -7.717], [-9.787, 7.841, -7.684], [-1.978, 4.006, -7.676], [-5.827, 3.974, -7.676], [-9.786, 3.86, -7.597], [1.968, 7.822, -7.591], [-2.009, 7.792, -7.54], [0.008, -0.008, -6.223], [0.002, 3.918, -6.278], [-7.798, 3.905, -6.254], [-7.843, 7.857, -6.268], [-0.007, 7.837, -6.22], [-3.907, 3.952, -6.245], [-3.99, 7.832, -6.236], [0.0, 1.96, -4.852], [0.0, 5.881, -4.852], [-7.841, 5.881, -4.852], [-7.841, 9.802, -4.852], [-3.921, 1.96, -4.852], [-3.921, 5.881, -4.852], [-3.921, 9.802, -4.852], [-5.881, 9.802, -3.465], [-9.802, 5.881, -3.465], [-5.881, 1.96, -3.465], [-5.881, 5.881, -3.465], [1.96, 5.881, -3.465], [-1.96, 1.96, -3.465], [-1.96, 5.881, -3.465], [-9.802, 3.921, -2.079], [1.96, 3.921, -2.079], [-5.881, 3.921, -2.079], [-5.881, 7.841, -2.079], [1.96, 7.841, -2.079], [-1.96, 3.921, -2.079], [-1.96, 7.841, -2.079], [-3.921, 7.841, -0.693], [-7.841, 3.921, -0.693], [0.0, 7.841, -0.693], [-3.921, 3.921, -0.693], [-7.841, 7.841, -0.693], [0.0, 0.0, -0.693], [0.0, 3.921, -0.693], [-3.921, 9.802, 0.693], [-7.841, 5.881, 0.693], [-3.921, 1.96, 0.693], [-3.921, 5.881, 0.693], [-7.841, 9.802, 0.693], [0.0, 1.96, 0.693], [0.0, 5.881, 0.693], [-1.96, 5.881, 2.079], [-5.881, 1.96, 2.079], [1.96, 5.881, 2.079], [-1.96, 1.96, 2.079], [-5.881, 5.881, 2.079], [-5.881, 9.802, 2.079], [-9.802, 5.881, 2.079], [-1.96, 7.841, 3.465], [-5.881, 3.921, 3.465], [1.96, 7.841, 3.465], [-1.96, 3.921, 3.465], [-5.881, 7.841, 3.465], [-9.802, 3.921, 3.465], [1.96, 3.921, 3.465], [0.0, 3.921, 4.852], [0.0, 7.841, 4.852], [-7.841, 7.841, 4.852], [0.0, 0.0, 4.852], [-3.921, 3.921, 4.852], [-3.921, 7.841, 4.852], [-7.841, 3.921, 4.852], [-0.003, 5.897, 6.224], [-3.882, 1.949, 6.228], [-7.795, 9.793, 6.289], [0.042, 1.938, 6.226], [-3.902, 5.868, 6.226], [-3.98, 9.828, 6.23], [-7.876, 5.883, 6.287], [-1.988, 9.691, 7.517], [1.958, 5.804, 7.594], [-1.892, 1.926, 7.606], [-1.967, 5.997, 7.628], [-5.86, 5.87, 7.622], [-9.844, 5.826, 7.73], [-5.846, 9.921, 7.801], [-1.818, 3.967, 8.856], [-5.837, 3.74, 8.888], [1.945, 7.753, 8.928], [-5.825, 7.86, 9.02], [1.777, 3.894, 9.052], [-2.536, 7.917, 9.05], [-9.722, 4.036, 9.353], [-0.292, 7.91, 9.774], [-3.746, 3.866, 10.164], [-7.95, 7.558, 10.258], [-0.183, 3.889, 10.588], [-5.918, 5.592, 10.722], [-3.476, 1.675, 11.352], [-4.889, 7.925, 11.391], [2.29, 7.364, 11.375], [-6.607, 3.042, 11.448], [-7.531, 9.547, 11.447], [-10.868, 4.283, 11.516], [-3.236, 5.902, 11.52], [-8.361, 4.856, 11.573], [-0.248, 6.32, 11.526], [-2.147, 8.411, 12.222], [1.623, 4.646, 12.438], [-0.914, 2.066, 12.568], [-5.181, 10.163, 12.691], [-7.37, 7.168, 12.859], [-4.113, 3.706, 12.851], [0.686, 8.01, 13.777], [-9.796, 5.404, 13.817], [-1.613, 5.369, 13.768], [-4.537, 6.723, 13.864], [-8.108, 10.654, 13.863], [-6.88, 4.178, 13.923], [0.234, 3.49, 14.727], [-3.663, 9.303, 14.838], [-5.061, 2.086, 14.843], [-2.394, 2.791, 14.838], [-6.265, 8.724, 14.917], [-8.943, 8.049, 14.911], [-0.605, 0.932, 15.873], [-7.122, 6.192, 15.97], [-1.894, 7.402, 15.843], [1.031, 6.012, 15.876], [-9.41, 3.392, 15.892], [-4.184, 4.684, 15.919], [-3.524, 1.444, 17.133], [-10.089, 6.682, 17.143], [-4.786, 7.991, 17.195], [-1.245, 4.154, 17.111], [-7.796, 9.385, 17.185], [-6.499, 2.825, 17.175], [-3.017, 6.056, 18.156], [2.174, 7.386, 18.123], [-8.276, 4.764, 18.142], [-5.644, 5.415, 18.217], [-0.443, 6.726, 18.182], [-10.874, 4.106, 18.178], [-3.886, 3.496, 19.21], [1.332, 4.814, 19.198], [-5.137, 10.046, 19.235], [-2.222, 8.637, 19.249], [-0.889, 2.115, 19.187], [-7.452, 7.313, 19.227], [-6.805, 4.018, 20.433], [-1.566, 5.379, 20.49], [-8.097, 10.514, 20.37], [-4.485, 6.807, 20.454], [0.691, 8.118, 20.418], [-9.744, 5.481, 20.434]]}, "structure_relaxed_in_r2scan": {"lattice_angstrom": [[3.921, 7.841, 0.0], [-11.762, 3.921, 0.0], [-3.499, 2.873, 36.828]], "species": ["Ga", "Ga", "Ga", "Ga", "Ga", "Ga", "Hf", "Hf", "Hf", "Hf", "Hf", "Hf", "Hf", "Hf", "Hf", "Hf", "Hf", "Hf", "Si", "Si", "Si", "Si", "Si", "Si", "Si", "Si", "Si", "Ge", "Ge", "Ge", "Ge", "Ge", "Ge", "Ge", "Si", "Si", "Si", "Si", "Si", "Si", "Si", "Ge", "Ge", "Ge", "Ge", "Ge", "Ge", "Ge", "Si", "Si", "Si", "Si", "Si", "Si", "Si", "Ge", "Ge", "Ge", "Ge", "Ge", "Ge", "Ge", "Si", "Si", "Si", "Si", "Si", "Si", "Si", "Ge", "Ge", "Ge", "Ge", "Ge", "Ge", "Ge", "Si", "Si", "Si", "Si", "Si", "Si", "Si", "Ge", "Ge", "Ge", "Ge", "Ge", "Ge", "Ge", "Si", "Si", "Si", "Si", "Si", "Si", "Si", "Ge", "Ge", "Ge", "Ge", "Ge", "Ge", "Ge", "Si", "Si", "Si", "Si", "Si", "Si", "Si", "Ge", "Ge", "Ge", "Ge", "Ge", "Ge", "Ge", "Si", "Si", "Si", "Si", "Si", "Si", "Si", "Ge", "Ge", "Ge", "Ge", "Ge", "Ge", "Ge", "Si", "Si", "Si", "Si", "Hf", "Ge", "Si", "Ga", "Ge", "Ge", "Si", "Ge", "Si", "Ge", "Hf", "Hf", "Hf", "Hf", "Hf", "Hf", "Hf", "Hf", "Hf", "Hf", "Hf", "Hf", "Ga", "Ga", "Ga", "Ga", "Ga", "Ga", "Hf", "Hf", "Hf", "Hf", "Hf", "Hf", "Hf", "Hf", "Hf", "Hf", "Hf", "Hf", "Ga", "Ga", "Ga", "Ga", "Ga", "Ga", "Hf", "Hf", "Hf", "Hf", "Hf", "Hf", "Hf", "Hf", "Hf", "Hf", "Hf", "Hf"], "cartesian_positions_angstrom": [[-2.764, 5.808, -15.402], [-10.611, 3.871, -15.337], [2.395, 7.105, -15.274], [-5.503, 5.14, -15.349], [-8.042, 4.536, -15.328], [-0.164, 6.435, -15.204], [-4.854, 9.751, -14.54], [-3.648, 3.241, -14.486], [-0.672, 1.866, -14.441], [-7.22, 7.129, -14.417], [-1.964, 8.368, -14.381], [1.613, 4.507, -14.178], [-7.708, 10.273, -13.144], [-4.308, 6.489, -13.232], [-9.638, 5.345, -13.032], [-1.436, 5.211, -12.956], [0.909, 7.861, -12.949], [-6.613, 3.763, -13.039], [-5.964, 8.355, -12.439], [-4.829, 1.901, -12.348], [-2.174, 2.603, -12.343], [-3.476, 8.842, -12.229], [0.255, 3.326, -12.138], [-5.18, 10.78, -12.074], [-8.487, 7.884, -12.006], [-3.998, 4.174, -11.921], [-0.508, 0.671, -11.881], [-7.847, 5.812, -10.75], [-0.013, 6.416, -10.556], [-7.934, 9.845, -10.443], [-3.914, 6.135, -10.509], [0.017, 9.016, -10.21], [-3.917, 9.888, -10.161], [0.062, 2.072, -10.085], [-5.916, 5.901, -9.181], [-1.955, 5.982, -9.111], [-5.983, 9.708, -8.969], [1.868, 5.917, -9.073], [-9.622, 5.798, -9.011], [-2.0, 1.979, -8.91], [-1.901, 9.781, -8.898], [-5.942, 7.758, -7.619], [-9.799, 7.835, -7.685], [-1.991, 4.013, -7.662], [-5.852, 3.987, -7.668], [-9.789, 3.862, -7.606], [1.973, 7.821, -7.578], [-2.027, 7.82, -7.554], [0.017, -0.004, -6.215], [-0.004, 3.913, -6.277], [-7.818, 3.906, -6.25], [-7.882, 7.844, -6.237], [-0.015, 7.839, -6.227], [-3.92, 3.962, -6.242], [-3.984, 7.821, -6.215], [0.0, 1.96, -4.852], [0.0, 5.881, -4.852], [-7.841, 5.881, -4.852], [-7.841, 9.802, -4.852], [-3.921, 1.96, -4.852], [-3.921, 5.881, -4.852], [-3.921, 9.802, -4.852], [-5.881, 9.802, -3.465], [-9.802, 5.881, -3.465], [-5.881, 1.96, -3.465], [-5.881, 5.881, -3.465], [1.96, 5.881, -3.465], [-1.96, 1.96, -3.465], [-1.96, 5.881, -3.465], [-9.802, 3.921, -2.079], [1.96, 3.921, -2.079], [-5.881, 3.921, -2.079], [-5.881, 7.841, -2.079], [1.96, 7.841, -2.079], [-1.96, 3.921, -2.079], [-1.96, 7.841, -2.079], [-3.921, 7.841, -0.693], [-7.841, 3.921, -0.693], [0.0, 7.841, -0.693], [-3.921, 3.921, -0.693], [-7.841, 7.841, -0.693], [0.0, 0.0, -0.693], [0.0, 3.921, -0.693], [-3.921, 9.802, 0.693], [-7.841, 5.881, 0.693], [-3.921, 1.96, 0.693], [-3.921, 5.881, 0.693], [-7.841, 9.802, 0.693], [0.0, 1.96, 0.693], [0.0, 5.881, 0.693], [-1.96, 5.881, 2.079], [-5.881, 1.96, 2.079], [1.96, 5.881, 2.079], [-1.96, 1.96, 2.079], [-5.881, 5.881, 2.079], [-5.881, 9.802, 2.079], [-9.802, 5.881, 2.079], [-1.96, 7.841, 3.465], [-5.881, 3.921, 3.465], [1.96, 7.841, 3.465], [-1.96, 3.921, 3.465], [-5.881, 7.841, 3.465], [-9.802, 3.921, 3.465], [1.96, 3.921, 3.465], [0.0, 3.921, 4.852], [0.0, 7.841, 4.852], [-7.841, 7.841, 4.852], [0.0, 0.0, 4.852], [-3.921, 3.921, 4.852], [-3.921, 7.841, 4.852], [-7.841, 3.921, 4.852], [0.007, 5.896, 6.222], [-3.866, 1.952, 6.22], [-7.788, 9.795, 6.288], [0.036, 1.936, 6.221], [-3.904, 5.855, 6.228], [-3.972, 9.835, 6.219], [-7.88, 5.884, 6.296], [-1.979, 9.672, 7.476], [1.969, 5.823, 7.597], [-1.889, 1.927, 7.605], [-1.958, 5.98, 7.608], [-5.863, 5.844, 7.631], [-9.858, 5.835, 7.734], [-5.832, 9.918, 7.791], [-1.813, 3.959, 8.86], [-5.762, 3.704, 8.873], [1.919, 7.773, 8.934], [-5.784, 7.856, 9.019], [1.815, 3.913, 9.056], [-2.568, 7.913, 8.998], [-9.694, 4.035, 9.389], [-0.332, 7.95, 9.719], [-3.719, 3.912, 10.186], [-7.913, 7.544, 10.24], [-0.149, 3.918, 10.571], [-5.887, 5.621, 10.692], [-3.565, 1.676, 11.352], [-4.857, 7.951, 11.398], [2.295, 7.413, 11.364], [-6.599, 3.073, 11.371], [-7.589, 9.566, 11.414], [-10.88, 4.332, 11.549], [-3.226, 5.964, 11.557], [-8.335, 4.929, 11.612], [-0.285, 6.377, 11.488], [-2.161, 8.509, 12.35], [1.559, 4.708, 12.521], [-0.935, 2.123, 12.551], [-5.205, 10.196, 12.665], [-7.353, 7.211, 12.864], [-4.096, 3.723, 12.86], [0.677, 8.019, 13.75], [-9.789, 5.461, 13.791], [-1.604, 5.412, 13.767], [-4.548, 6.732, 13.891], [-8.101, 10.666, 13.836], [-6.854, 4.182, 13.906], [0.217, 3.502, 14.738], [-3.672, 9.333, 14.825], [-5.07, 2.093, 14.834], [-2.397, 2.806, 14.838], [-6.269, 8.757, 14.89], [-8.946, 8.065, 14.918], [-0.602, 0.937, 15.854], [-7.095, 6.203, 15.951], [-1.9, 7.43, 15.839], [1.012, 6.041, 15.847], [-9.41, 3.407, 15.863], [-4.203, 4.684, 15.91], [-3.548, 1.441, 17.13], [-10.103, 6.67, 17.121], [-4.826, 7.976, 17.167], [-1.228, 4.164, 17.119], [-7.782, 9.406, 17.15], [-6.469, 2.85, 17.171], [-3.03, 6.058, 18.135], [2.171, 7.39, 18.104], [-8.278, 4.774, 18.127], [-5.644, 5.416, 18.212], [-0.441, 6.733, 18.165], [-10.881, 4.107, 18.162], [-3.859, 3.5, 19.209], [1.356, 4.824, 19.158], [-5.12, 10.054, 19.185], [-2.238, 8.622, 19.225], [-0.929, 2.104, 19.164], [-7.47, 7.327, 19.181], [-6.798, 4.006, 20.41], [-1.58, 5.385, 20.463], [-8.12, 10.526, 20.364], [-4.487, 6.814, 20.425], [0.707, 8.126, 20.406], [-9.74, 5.488, 20.426]]}}], "notes_on_the_results": {"notes": ["in 2 of its 3 cells the two crystals have mixed, so the interface isn't abrupt: the barrier there is that of the mixed layer found, and not of the contact's own crystal and face, and the interface energy includes the heat of that reaction, as far as this thin cell and short search let it go", "the search could add or remove atoms at the chemical potentials given, as if from a reservoir, and the interface energy includes what that gained; had the two crystals been their only source, with pure elements left over, the same cells would give 0.51 J/m², or less if those elements reacted in turn"]}, "run_times": ["structure search with the learned potential PET-MAD, 4 runs (141 to 194 atoms): 394 to 1,043 s each on 16 vCPUs (AMD EPYC, Intel Xeon).", "r²SCAN relaxation in our DFT code, 3 runs (141 to 194 atoms): 378 to 1,041 s each on 16 vCPUs (AMD EPYC, Intel Xeon).", "r²SCAN single point in our DFT code (141 atoms): 1,004 s on 16 vCPUs (AMD EPYC).", "r²SCAN single point in our DFT code (143 atoms): 199 s on 16 vCPUs (AMD EPYC).", "r²SCAN single point in our DFT code (194 atoms): 128 s on 60 vCPUs (AMD EPYC)."]}